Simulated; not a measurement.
{"formula": "SrF2", "space_group": "Fm-3m", "property": "relaxed structure and ground state", "method": {"name": "r²SCAN", "program": "dft", "in_general": "The crystal is relaxed with density functional theory in a plane-wave PAW code, using r²SCAN, a meta-GGA functional, with spin. DFT starts from a learned potential's guess (PET-MAD or PET-OMat) where that lies near the starting structure, and from the starting structure too where the guess goes far. A few collinear magnetic orders are tried wherever a moment survives, and the relaxation keeps the starting symmetry unless such an order lowers it. All this is at 0 K, for perfectly ordered crystals, without zero-point energy, spin–orbit coupling, a Hubbard U or long-range dispersion forces."}, "values": {"volume_Å3_per_atom": 16.18, "density_g_per_cm3": 4.3, "formation_energy_eV_per_atom": -4.24, "cohesive_energy_eV_per_atom": 5.42, "band_gap_eV": 7.6, "least_direct_gap_eV": 7.7, "magnetic_order": "none"}, "structure": {"cell": {"a": 5.791}, "sites": [["Sr", "4a", 0, 0, 0], ["F", "8c", 0.25, 0.25, 0.25]], "relaxed_in": "r²SCAN", "starting_structure": "a measured one from the Crystallography Open Database", "before_relaxation": {"space_group": "Fm-3m", "cell": {"a": 5.8}, "sites": [["Sr", "4a", 0, 0, 0], ["F", "8c", 0.25, 0.25, 0.25]]}}, "measured": ["Measured at an unlisted temperature: a = 5.800 Å (Wyckoff, Crystal Structures, volume 1, 1963; COD 9009043). The relaxed volume is 0.5% smaller."], "notes_on_the_results": {"notes": ["Relaxed SrF₂: space group Fm-3m, 3 atoms in the primitive cell, 16.18 Å³ per atom, 4.30 g/cm³", "Neighbours: Sr has 8 F at 2.51 Å [SrF₈ cube]. F has 4 Sr at 2.51 Å.", "Formation energy: −4.240 eV per atom, from fcc Sr (space group Fm-3m, ferromagnetic in r²SCAN, unlike the real metal; the moments lower it by about 8 meV per atom) and F₂ molecules.", "Magnetism: no moments survive from a start with parallel spins.", "Band gap (r²SCAN): 7.60 eV, indirect, from X to Γ. The least direct gap is 7.70 eV, at Γ."]}, "run_times": {"this_calculation": ["r²SCAN single point, 2 runs (3 atoms): 1 s (9×9×9 k-mesh) and 3 s (6×6×6 k-mesh, spin-polarised) on 4 vCPUs (Intel Xeon).", "r²SCAN relaxation (3 atoms, 6×6×6 k-mesh, 4 steps): 3 s on 4 vCPUs (Intel Xeon).", "r²SCAN single point with band energies, 2 runs (3 atoms, 6×6×6 k-mesh): 1 s (bands at 46 k-points) and 1 s (bands at 6 k-points) on 4 vCPUs (Intel Xeon).", "Together these used 36 vCPU-seconds."]}}